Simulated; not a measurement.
{"defect": "one of the stack's own Si–Si bonds", "passivant": "N", "place": "0.2 Å into the amorphous SiO₂ from interface 2, Si(001) under SiO₂", "stack": "SiO₂ on Si(001)", "series": ["the passivants of one bond (at Si6–Si144, one of the stack's own Si–Si bonds) in a stack of SiO₂ on Si(001), by the passivant"], "model": "The clean cell has 258 atoms and is 12.2 × 12.2 Å in the plane. It repeats 18 Å of Si and 12 Å of amorphous SiO₂, with no vacuum. In the plane the Si has r²SCAN's lattice constant (a = 5.444 Å). The film is one small, fully bonded network of about 2.3 g/cm³, which stands in for the glass. The channel's atoms with one, two and three bonds to O number 2, 6 and 2 at interface 1, and 4, 5 and 2 at interface 2. The cell is one of 48 networks that were annealed by switching bonds under a model of springs, with six H atoms on chosen sorts of site. The learned potential PET-MAD relaxed the lowest, and r²SCAN chose among eight for a low energy, a clean gap, a small field in the channel and a usual density. The cell was aged until 47 anneals and pushes with PET-MAD proposed nothing that r²SCAN put 0.01 eV lower. r²SCAN then relaxed its atoms and its period. A real interface has many local structures, and this is only one.", "method": "Plane-wave PAW DFT in our DFT code, with waves that fade out about a cutoff of 510 eV and end at 561, the one k-point (¼, ¼, ¼) and 0.01 eV of Gaussian smearing. The meta-GGA r²SCAN and the screened hybrid HSE06 each relaxed all the atoms, at a fixed lattice. The learned potential PET-MAD, which knows no charge, relaxed 44 starts of the bare defect and 90 with the passivant, and proposed their forms. Rough neutral single points, and then the relaxed states' orbitals, suggested which charges could be stable with the Fermi level between about -1.6 and 2.7 eV on HSE06's scale below. No charge past ±4 was tried, nor past ±2 in a cell that differs from the clean one only by an O atom or an added H. r²SCAN relaxed the likeliest forms, and any that were built by rule, with the charge +2, +1 or 0 when bare and +1, 0 or −1 with the passivant. In each charge that the bare defect or the passivated one held, it also relaxed any new form among the lowest two that another learned potential found from those forms and 32 or more distortions. For the bare and the passivated defect that search had two rounds, whose starts and forms are counted together, repeats included. The second had more and other distortions, and handed up to twice as many forms to r²SCAN. HSE06 relaxed the lowest of them, and further starts. Each charge's lowest state was then solved again with a free spin and a search for lower electronic states. A charge counts only if it stays at the defect, and its periodic images are removed by this study's own solution of Komsa and Pasquarello's model for layered dielectrics. The single points are only of the charges that HSE06 holds. So small a cell can't show a shallow level. A layer's band edges are calculated apart, in the same functional on a k-mesh, and lined up by the potential at its inner atoms. They are the bulk material's, and lack a thin layer's confinement, though a monolayer's are those of the lone sheet. A crystal's have r²SCAN's shift from spin–orbit coupling, which nothing else has, and a glass's lie in the tails of its bands. No energy has vibrations or temperature.", "known_errors": "Against 10 measured activation energies of H₂'s reaction with dangling bonds and of the H's loss, with zero-point terms, HSE06 was 0.35 eV off on average (16% of their size). That missed our marks, but beat predicting no change between like cases. The others' mean misses were: HISS 0.36 eV (17%), r²SCAN 0.39 eV (18%). At the Si and Ge of a channel, its barriers counted from H₂ in the gas were on average 0.33 eV too low (21%), and its energies to free an H atom 0.48 eV too high (18%). Some of the measured barriers count from H₂ dissolved in the oxide, which could move that first error by 0.1 eV (6%) either way. Those are all in Si, SiGe, SiC or SiO₂, and no other material's, passivant's or step's energy was checked. r²SCAN's anharmonic X–H stretches were on average 2.6% from 12 measured ones, some of them on free surfaces. That failed our check, as it did no better between like cases than predicting no change. Against 10 measured levels of dangling bonds at Si and SiC under SiO₂, HSE06 was 0.58 eV off on average (28% of the gap). That failed our check, as it did no better between like cases than predicting no change. On Si its +1/0 levels were on average 0.31 eV too low (28%), and its 0/−1 levels 0.13 eV too high (12%). On SiC those of a C adatom over a second-layer C, which may not be the measured centre, were 2.01 eV too high (62%). Against 46 measured levels of main-group defects in bulk crystals, placed in the middle of such stacks' channels, HSE06 gave a value for 43, and was 0.13 eV off on average (7% of the gap). That missed our marks, but beat predicting no change between like cases. Against 24 measured levels of transition metals placed likewise, HSE06 was 0.18 eV off on average (13% of the gap). That passed our check. Against 9 measured levels in insulators, which are less surely assigned, HSE06 gave a value for 7, and was 0.54 eV off on average (8% of the insulator's calculated gap), mostly too low. That missed our marks, but beat predicting no change between like cases. Against 36 measured valence offsets at insulators, HSE06 was 0.73 eV off on average (36% of their size), mostly too low. That missed our marks, but beat predicting no change between like cases. HSE06's isotropic hyperfine couplings were a median of 22% from 9 measured ones. That missed our marks, but beat predicting no change between like cases. This stack's HSE06 barrier for holes from Si into amorphous SiO₂, as a mean over its interfaces, is 0.74 eV (17%) under the median of 4 laboratories' measurements. This stack's HSE06 barrier for electrons from the valence edge of Si into amorphous SiO₂, as a mean over its interfaces, is 0.49 eV (12%) under the median of 2 laboratories' measurements. A 4×4 k-mesh moved r²SCAN's formation energies of seven defects by up to 0.03 eV (about 1%) in a stack on Si that is 12 Å wide, and a Si vacancy's by 0.18 eV (about 5%) in one of 11 Å. The search for forms had one round unless the method says two, and it can miss a lower one, above all in a glass. After one round, a harder search put some charge over 0.1 eV lower in r²SCAN in 18 of 70 random defects, by 0.55 eV on average (19% of those formation energies) and up to 1.3. After two, a third round did so in 8 of 50 others, by 0.47 eV on average (23% of those formation energies) and up to 1.0. A state with fewer than two unpaired electrons had our DFT code's light search for lower electronic states, and its standard one lowered none of 180 such states. In 139 defects, VASP's r²SCAN levels on the same structures differed by 0.02 eV on average (0.8% of the first layer's HSE06 gap). In 73 cases drawn at random, a wider search from another seed found a passivated form over 0.1 eV lower in r²SCAN for 21, by up to 3.44 eV (74% of its binding energy). In 69 cases, VASP's r²SCAN binding energy on the same structures differed by 0.03 eV on average (0.5%).", "notes": ["In HSE06's charge +1 the named bond is still whole, and another has broken.", "Bare: Other charges were tried only in r²SCAN, which gave none that HSE06 took up. This cell can't show a shallow level.", "Bare: The defect may have further levels in its own layer's wider gap, since a charge whose orbital lies in the bands of Si can't be kept on it here.", "With the passivant: In charge −1 the atoms ended in different forms in HSE06 and r²SCAN, so part of their difference is one of structure.", "With the passivant: In HSE06's charge −1 the defect's rebonding has left Si38 short of a bond, about 5 Å away and 4.6 Å into the Si from interface 2, Si(001) under SiO₂. A carrier on such an atom counts as staying at the defect, but the place given and the model of the images don't follow it there. "], "conventions": "Edges, levels and orbitals count from each functional's own valence edge of Si, where that layer comes nearest to the bare defect. A built-in field makes that edge vary with depth, which moves any energy that changes the charge. A binding energy is what it takes to remove the passivant, and a reaction energy is negative where passivation gives energy off. An energy at an edge or at mid-gap has the Fermi level there in Si, and each defect in its lowest held charge. Atoms keep their numbers in the clean stack, added ones follow those, and z runs across the layers. Each near atom is at its periodic image nearest the defect, so a bond may cross the cell's edge. An IAO charge is an atom's charge in our DFT code's intrinsic atomic orbitals.", "band_edges_eV": {"HSE06": {"Si": {"valence": 0.0, "conduction": 1.13}, "amorphous SiO₂": {"valence": -3.86, "conduction": 3.61}}, "HISS": {"Si": {"valence": 0.0, "conduction": 1.41}, "amorphous SiO₂": {"valence": -4.38, "conduction": 4.17}}, "TASK": {"Si": {"valence": 0.0, "conduction": 1.0}, "amorphous SiO₂": {"valence": -3.65, "conduction": 4.84}}, "r²SCAN": {"Si": {"valence": 0.0, "conduction": 0.76}, "amorphous SiO₂": {"valence": -3.27, "conduction": 3.1}}, "G₀W₀ from HSE06, in the bulk crystal, on HSE06's scale, with no like correction to the defect's levels": {"known_error": "G₀W₀'s edges aren't shown to be better than the hybrids'. It has no vertex terms or vibrations, its gap of Si is 1.41 eV, or 26% over the 1.12 measured at room temperature, and a start from r²SCAN made seven crystals' gaps 6 to 15% narrower.", "Si": {"valence": -0.55, "conduction": 0.86}}}, "binding_energy_eV": {"against a free N atom": {"with both in charge 0": {"HSE06": 5.02, "HISS": 4.9, "r²SCAN": 5.13}, "at the valence edge": {"HSE06": 5.66, "HISS": 5.8, "r²SCAN": 5.46}, "at mid-gap": {"HSE06": 5.09, "HISS": 5.1, "r²SCAN": 5.13}, "at the conduction edge": {"HSE06": 5.12, "HISS": 4.94, "r²SCAN": 5.13}}}, "reaction_energy_at_mid-gap_eV": {"exchanging atoms with N₂ molecules": {"HSE06": -0.19, "HISS": -0.41, "r²SCAN": -0.34}, "from NH₃, giving off 3/2 H₂": {"HSE06": 0.92, "HISS": 0.82, "r²SCAN": 0.65}}, "effect on the gap of Si": {"bare, it is neutral across the gap; with the passivant, it has a deep level in the gap": ["HSE06", "HISS", "TASK", "r²SCAN"]}, "lowest_held_charges_as_the_Fermi_level_rises_through_that_gap": {"bare": {"HSE06": ["0"], "HISS": ["0"], "TASK": ["0"], "r²SCAN": ["0"]}, "passivated": {"HSE06": ["+1", "0", "−1"], "HISS": ["+1", "0", "−1"], "TASK": ["+1", "0", "−1"], "r²SCAN": ["+1", "0"]}}, "charge_transition_levels_eV": {"bare": "No deep level was found.", "passivated": {"+1/0": {"HSE06": 0.63, "HISS": 0.9, "TASK": 0.29, "r²SCAN": 0.33}, "0/−1": {"HSE06": 1.03, "HISS": 1.36, "TASK": 0.89, "r²SCAN": 0.79}}}, "agreement_of_the_functionals": {"spread_of_the_binding_energy_at_mid-gap": "0.04 eV, or 1% of HSE06's binding energy", "all_give_the_reaction_with_the_elements_one_sign": true}, "bare_at_mid-gap_in_HSE06": [{"charge": "0", "net_spin_moment_mu_B": 0, "atoms": [{"atom": "Si6", "bonds_angstrom": {"O185": 1.68, "Si18": 2.343, "Si144": 2.349, "Si16": 2.352}, "bond_angles_degrees": [105.8, 108.5, 108.7, 109.1, 110.8, 113.8], "iao_charge": 0.47, "iao_charge_in_the_clean_stack": 0.47}, {"atom": "Si144", "bonds_angstrom": {"O209": 1.627, "O206": 1.64, "O184": 1.64, "Si6": 2.349}, "bond_angles_degrees": [104.1, 108.6, 109.2, 110.1, 110.3, 114.3], "iao_charge": 1.45, "iao_charge_in_the_clean_stack": 1.45}], "distances_across_the_defect_angstrom": {"Si6–Si144": 2.35}, "largest_move_of_a_host_atom_angstrom": {"within 5 Å": 0.0, "beyond": 0.01}, "included_correction_for_periodic_images_eV": 0.0}], "passivated_in_HSE06": [{"charge": "+1", "net_spin_moment_mu_B": 0, "atoms": [{"atom": "N259", "bonds_angstrom": {"Si144": 1.707, "Si6": 1.708, "Si18": 1.781}, "bond_angles_degrees": [97.7, 126.6, 135.6], "iao_charge": -1.12}, {"atom": "Si6", "bonds_angstrom": {"O185": 1.621, "N259": 1.708, "O209": 1.965, "Si16": 2.325}, "bond_angles_degrees": [84.3, 109.4, 110.6, 112.0, 114.7, 120.3], "iao_charge": 1.3, "iao_charge_in_the_clean_stack": 0.47}, {"atom": "Si144", "bonds_angstrom": {"O184": 1.598, "O206": 1.608, "N259": 1.707, "O209": 1.763}, "bond_angles_degrees": [90.9, 103.7, 113.2, 113.2, 115.6, 116.7], "iao_charge": 1.74, "iao_charge_in_the_clean_stack": 1.45}, {"atom": "Si18", "bonds_angstrom": {"N259": 1.781, "Si9": 2.311, "Si29": 2.353, "Si26": 2.402}, "bond_angles_degrees": [98.1, 103.0, 104.9, 114.6, 114.7, 119.7], "iao_charge": 0.37, "iao_charge_in_the_clean_stack": -0.12}], "distances_across_the_defect_angstrom": {"Si6–Si144": 2.57}, "new_bonds_angstrom": {"Si6–O209": 1.96, "Si6–N259": 1.71, "Si18–N259": 1.78, "Si144–N259": 1.71}, "broken_bonds_angstrom": {"Si6–Si18": 3.12}, "largest_move_of_a_host_atom_angstrom": {"within 5 Å": 0.85, "beyond": 0.56}, "included_correction_for_periodic_images_eV": 0.1, "near_atoms_angstrom": {"N259": [0.24, -0.4, 0.3], "Si6": [-1.06, 0.69, 0.09], "Si144": [1.15, 0.07, -1.06], "O209": [-0.03, 1.33, -1.45], "Si18": [0.46, -1.55, 1.65], "O185": [-2.44, -0.08, -0.29], "O206": [1.02, -0.96, -2.29], "O184": [2.61, 0.65, -0.75], "Si16": [-1.05, 2.31, 1.76], "O250": [-1.51, -1.15, -3.18], "Si161": [-0.03, -1.78, -3.25], "Si170": [0.13, 2.32, -2.89], "Si9": [1.51, -3.38, 0.7], "Si10": [3.66, 1.12, 0.47], "Si5": [-3.78, -0.85, 0.41], "Si29": [2.14, -0.96, 3.18], "Si26": [-1.41, -2.09, 3.06], "O135": [2.16, 3.46, 0.25], "O179": [1.71, 2.31, -3.15], "Si25": [-2.85, 1.55, 3.08], "Si14": [-4.67, 0.87, 1.7]}}, {"charge": "0", "net_spin_moment_mu_B": 1, "atoms": [{"atom": "N259", "bonds_angstrom": {"Si6": 1.711, "Si144": 1.724, "Si18": 1.777}, "bond_angles_degrees": [99.0, 122.8, 138.1], "iao_charge": -1.1}, {"atom": "Si6", "bonds_angstrom": {"O185": 1.647, "N259": 1.711, "Si16": 2.307}, "bond_angles_degrees": [110.6, 113.5, 126.2], "iao_charge": 0.92, "iao_charge_in_the_clean_stack": 0.47}, {"atom": "Si144", "bonds_angstrom": {"O184": 1.624, "O206": 1.631, "O209": 1.643, "N259": 1.724}, "bond_angles_degrees": [106.4, 107.6, 109.4, 110.0, 111.1, 112.3], "iao_charge": 1.75, "iao_charge_in_the_clean_stack": 1.45}, {"atom": "Si18", "bonds_angstrom": {"N259": 1.777, "Si9": 2.303, "Si29": 2.347, "Si26": 2.415}, "bond_angles_degrees": [99.5, 101.9, 107.3, 115.2, 115.5, 116.6], "iao_charge": 0.39, "iao_charge_in_the_clean_stack": -0.12}], "distances_across_the_defect_angstrom": {"Si6–Si144": 3.02}, "new_bonds_angstrom": {"Si6–N259": 1.71, "Si18–N259": 1.78, "Si144–N259": 1.72}, "broken_bonds_angstrom": {"Si6–Si18": 2.65, "Si6–Si144": 3.02}, "largest_move_of_a_host_atom_angstrom": {"within 5 Å": 0.68, "beyond": 0.28}, "hirshfeld_spins": {"Si6": 0.33, "Si16": 0.08, "Si26": 0.07, "Si38": 0.06}, "hyperfine_couplings_MHz": [{"atom": "Si6", "isotope": "Si-29", "isotropic": -295.2, "principal_values": [-387.8, -250.5, -247.4]}, {"atom": "Si38", "isotope": "Si-29", "isotropic": -121.0, "principal_values": [-138.4, -112.6, -111.9]}, {"atom": "Si16", "isotope": "Si-29", "isotropic": -95.9, "principal_values": [-108.6, -91.2, -87.9]}, {"atom": "Si26", "isotope": "Si-29", "isotropic": -80.3, "principal_values": [-85.8, -82.7, -72.5]}], "localised_orbitals": [{"eV": 0.25, "spin": "up", "filling": 1.0, "share_on_the_near_atoms": 0.61, "largest_shares": {"Si6": 0.28, "Si16": 0.08, "Si26": 0.07, "Si38": 0.07}}], "included_correction_for_periodic_images_eV": 0.0}, {"charge": "−1", "net_spin_moment_mu_B": 0, "atoms": [{"atom": "N259", "bonds_angstrom": {"Si144": 1.712, "Si6": 1.748, "Si18": 1.765}, "bond_angles_degrees": [97.6, 126.9, 135.4], "iao_charge": -1.1}, {"atom": "Si6", "bonds_angstrom": {"O185": 1.678, "N259": 1.748, "Si16": 2.337, "Si26": 2.577}, "bond_angles_degrees": [94.7, 105.0, 109.4, 110.8, 111.8, 121.5], "iao_charge": 0.8, "iao_charge_in_the_clean_stack": 0.47}, {"atom": "Si144", "bonds_angstrom": {"O184": 1.63, "O206": 1.639, "O209": 1.647, "N259": 1.712}, "bond_angles_degrees": [105.2, 107.8, 109.2, 110.9, 111.8, 111.8], "iao_charge": 1.74, "iao_charge_in_the_clean_stack": 1.45}, {"atom": "Si18", "bonds_angstrom": {"N259": 1.765, "Si9": 2.288, "Si29": 2.342, "Si26": 2.356}, "bond_angles_degrees": [100.3, 102.3, 104.3, 110.2, 118.3, 122.5], "iao_charge": 0.39, "iao_charge_in_the_clean_stack": -0.12}, {"atom": "Si26", "bonds_angstrom": {"Si15": 2.314, "Si35": 2.338, "Si18": 2.356, "Si6": 2.577}, "bond_angles_degrees": [64.6, 91.7, 95.0, 108.5, 121.7, 125.0], "iao_charge": -0.04, "iao_charge_in_the_clean_stack": 0.0}, {"atom": "Si38", "bonds_angstrom": {"Si28": 2.331, "Si49": 2.345, "Si44": 2.366}, "bond_angles_degrees": [100.1, 101.3, 106.7], "iao_charge": -0.19, "iao_charge_in_the_clean_stack": 0.0}], "distances_across_the_defect_angstrom": {"Si6–Si144": 3.1}, "new_bonds_angstrom": {"Si6–Si26": 2.58, "Si6–N259": 1.75, "Si18–N259": 1.76, "Si144–N259": 1.71}, "broken_bonds_angstrom": {"Si6–Si18": 2.64, "Si6–Si144": 3.1, "Si26–Si38": 2.71}, "largest_move_of_a_host_atom_angstrom": {"within 5 Å": 0.79, "beyond": 0.33}, "localised_orbitals": [{"eV": 0.78, "spin": "both", "filling": 1.0, "share_on_the_near_atoms": 0.47, "largest_shares": {"Si6": 0.16, "Si38": 0.15, "Si26": 0.09, "Si16": 0.06}}], "included_correction_for_periodic_images_eV": 0.02}], "higher_forms_with_the_passivant": {"charge +1": {"r²SCAN": [{"eV_higher": 0.44, "net_spin_moment_mu_B": 0, "new_bonds_angstrom": {"Si6–N259": 1.71, "Si9–N259": 1.76, "Si18–Si19": 2.61, "Si144–N259": 1.71}, "broken_bonds_angstrom": {"Si6–Si18": 2.65, "Si6–Si144": 3.11, "Si9–Si19": 3.3}}, {"eV_higher": 1.3, "net_spin_moment_mu_B": 0, "new_bonds_angstrom": {"Si6–N259": 1.94, "Si16–N259": 1.96, "Si18–N259": 2.04, "Si144–N259": 1.84}, "broken_bonds_angstrom": {"Si6–Si16": 3.41, "Si6–Si144": 2.91}}]}, "charge 0": {"HSE06": [{"eV_higher": 0.15, "net_spin_moment_mu_B": 1, "new_bonds_angstrom": {"Si6–N259": 1.71, "Si16–N259": 1.77, "Si144–N259": 1.72}, "broken_bonds_angstrom": {"Si6–Si144": 3.01}}], "r²SCAN": [{"eV_higher": 0.13, "net_spin_moment_mu_B": 1, "new_bonds_angstrom": {"Si6–N259": 1.71, "Si16–N259": 1.78, "Si144–N259": 1.73}, "broken_bonds_angstrom": {"Si6–Si144": 3.01}}, {"eV_higher": 0.17, "net_spin_moment_mu_B": 1, "new_bonds_angstrom": {"Si6–N259": 1.75, "Si18–N259": 1.78, "Si144–N259": 1.73}, "broken_bonds_angstrom": {"Si6–Si18": 3.04, "Si6–Si144": 2.8}}, {"eV_higher": 0.26, "net_spin_moment_mu_B": 1, "new_bonds_angstrom": {"Si6–N259": 1.73, "Si9–N259": 1.77, "Si18–Si19": 2.43, "Si144–N259": 1.71}, "broken_bonds_angstrom": {"Si6–Si18": 3.07, "Si6–Si144": 3.07, "Si9–Si19": 3.34}}]}, "charge −1": {"HSE06": [{"eV_higher": 0.07, "net_spin_moment_mu_B": 0, "new_bonds_angstrom": {"Si6–N259": 1.62, "Si144–N259": 1.62}, "broken_bonds_angstrom": {"Si6–Si144": 3.02}}], "r²SCAN": [{"eV_higher": 0.04, "net_spin_moment_mu_B": 0, "new_bonds_angstrom": {"Si6–Si25": 2.55, "Si6–N259": 1.74, "Si16–N259": 1.77, "Si144–N259": 1.71}, "broken_bonds_angstrom": {"Si6–Si144": 3.05}}, {"eV_higher": 0.18, "net_spin_moment_mu_B": 0, "new_bonds_angstrom": {"Si6–N259": 1.72, "Si18–N259": 1.86, "Si144–N259": 1.68}, "broken_bonds_angstrom": {"Si6–Si144": 3.05}}, {"eV_higher": 0.31, "net_spin_moment_mu_B": 0, "new_bonds_angstrom": {"Si6–N259": 1.75, "Si9–N259": 1.78, "Si144–N259": 1.68}, "broken_bonds_angstrom": {"Si6–Si144": 3.12, "Si9–Si19": 3.25}}]}}, "run_times": ["r²SCAN relaxation in our DFT code, 6 runs (258 atoms): 66 to 665 s each on 16 vCPUs (AMD EPYC, Intel Xeon).", "search of the defect's forms with the learned potential PET-MAD, 4 runs (258 to 259 atoms): 274 to 659 s each on 16 vCPUs (AMD EPYC, Intel Xeon).", "r²SCAN single point with a search for lower states in our DFT code, 2 runs (258 atoms): 119 to 128 s each on 16 vCPUs (AMD EPYC).", "r²SCAN rough single points on the proposed forms in our DFT code, 7 runs (258 to 259 atoms): 19 to 166 s each on 16 vCPUs (AMD EPYC, AMD EPYC 9755, Intel Xeon, Intel Xeon 6975P-C, Intel Xeon Platinum 8488C).", "relaxations with a learned potential, and not DFT, 8 runs (258 to 259 atoms): 5 to 16 s each on one shared H100.", "HSE06 relaxation in our DFT code, 6 runs (258 to 259 atoms): 16 to 27 s each on one H100.", "HSE06 single point with a search for lower states in our DFT code, 2 runs (258 atoms): 30 to 34 s each on one H200.", "HSE06 relaxation in our DFT code (258 atoms): 24 s on one H200.", "HISS single point with a search for lower states in our DFT code, 2 runs (258 atoms): 60 to 64 s each on one H200.", "TASK single point with a search for lower states in our DFT code, 2 runs (258 atoms): 103 to 136 s each on 16 vCPUs (AMD EPYC).", "r²SCAN relaxation in our DFT code, 20 runs (259 atoms): 11 to 23 s each on one H100.", "r²SCAN single point with a search for lower states in our DFT code, 3 runs (259 atoms): 11 to 18 s each on one H100.", "HSE06 single point with a search for lower states in our DFT code, 3 runs (259 atoms): 35 to 41 s each on one H100.", "HISS single point with a search for lower states in our DFT code, 3 runs (259 atoms): 49 to 50 s each on one H100.", "TASK single point with a search for lower states in our DFT code, 3 runs (259 atoms): 12 to 18 s each on one H100."]}